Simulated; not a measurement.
{"film": "RuAl", "face": "RuAl(100)", "precursor": "RuO4", "co_reactants": ["Al(CH3)2Cl", "H2"], "about": "A calculated cycle of thermal atomic layer deposition (ALD), in growth on one face of the film itself, so it says nothing of nucleation on another material. Its values are calculated, and use a measurement only where they say so. The precursor and the process may never have been tried, and volatility wasn't calculated. * marks an adsorbed species, (g) a gas and (s) a solid. Formulas show which atoms are joined, and no multiple bonds.", "caveat": "In rev-vdW-DF2's tests of this slab with Cl, CO and an adatom, a finer k-mesh than the energies' moved an energy of adsorption by up to 0.02 eV (0.9%), a wider cell (where the site was the same) by 0.02 eV (0.9%), and more held layers by 0.02 eV (1.2%), where the percentages are of those energies' mean size.", "series": ["Thermal ALD on RuAl(100) with Al(CH3)2Cl and then H2, in which the metal's precursor changes", "Thermal ALD on RuAl(100) from RuO4, in which the co-reactant changes", "Thermal ALD from RuO4 and Al(CH3)2Cl and then H2, in which the film or its face changes"], "conditions": "RuO4 at 10 Pa for 2 s, then Al(CH3)2Cl at 100 Pa for 10 s, then H2 at 100 Pa for 10 s, each followed by 5 s in vacuum. Single Al(CH3)2Cl units are in equilibrium with larger molecules, which are taken to land as such units with no barrier.", "method": {"slab": "The slab was cut from the crystal at rev-vdW-DF2's lattice (a = 2.993 Å), and is 8.8 Å thick, with its lowest 57% of atoms held and Al outermost. In rev-vdW-DF2 it had the lowest surface energy of 8 endings of 5 low-index faces that aren't polar, each in its smallest cell, at chemical potentials midway between those of the film's equilibria with its two neighbouring solids.", "dft": "Plane-wave PAW DFT in our DFT code. Each adsorbed fragment and each step was calculated alone on a slab about 11 to 14 Å wide. Learned potentials proposed poses and paths, and rev-vdW-DF2 gave the structures and the adsorbates' harmonic vibrations. r²SCAN+rVV10, optB88-vdW and RPBE are single points on those. optB88-vdW is close kin to rev-vdW-DF2, so their agreement shows little. RPBE has no dispersion, and can leave a molecule unbound on those structures, which acts as a false barrier to its landing, so its kinetics means little for bulky precursors.", "network": "The steps were listed by rule: the loss of each ligand, the scissions of small fragments, chosen transfers of H and of ligands, and the ways to volatile products. A step outside that list may be faster. A metal complex or silane that any of our cycles doses is taken only in the pose in which it lands, even where a step makes it on the face. Some have a form that is lower by 0.2 to about 2 eV, so such a step can be far too slow. No step here joins C* to C2*, which can matter. The co-reactant by itself runs on all this cycle's steps, which depend on the precursor's ligands, so its own deposit, and whether growth counts as self-limited, can differ greatly between cycles on one face.", "rates": "Harmonic transition-state theory, on the adsorbates' own modes less a saddle's lowest, with those under 50 cm⁻¹ raised to that, and ideal gases with their full entropy. There's no tunnelling, and equivalent paths count once. Diffusion and a molecule's landing in its adsorbed state are assumed to have no barrier. An atom joins or leaves a solid, with no barrier, as a bare adatom. On a flat face a lone one usually lies well above the solid, so the last ligand may leave more easily at a real step or island. A metal atom can also do so with one of the face's O, as at a kink, and in a further run with one halogen. Either can give etching, which may or may not be real. Where DFT's layers of a compound film's own elements, or of Al or Zn, gather into islands, atoms also pass straight between those and the solids, which can speed etching as well as growth, though a step's values are a lone adatom's. Other atoms first have to leave theirs.", "simulation": "Our own mean-field rate equations, with 15 sites a nm² and nothing fitted to measurements, ran from the clean face for up to 100 cycles. Residues can go on building up for thousands, so even a growth that isn't marked as still changing may later fall, or stop. By-products never return, one with a metal, Si or B but no C or H leaves no faster than its vapour pressure in that functional allows (where it isn't also a reactant, and the calculated solids and 100 Pa of O2 can make it up; RPBE's is often many powers of ten above the others', and can give false etching), and the face keeps its structure. In a cycle, residues stay on top and block the face, and a solid that their chemical potentials favour is only noted. The precursor was also run by itself, on the steps that all its cycles on this face share, and once more with its metal's carbides, nitrides, oxides and phosphides free to grow and one atomic layer of the film within reach. Any carbon of its own can also become graphite, with no barrier, in a third such run, and in no other. In those three its own O, and its N except on a nitride, are crowded as its other fragments are. No other solid has a surface of its own, so the model can miss the growth of an oxide that ends a real window. The cycles ended sooner only where they repeated exactly, or were very slow to integrate. Any others are marked as still changing if their deposit varied by over 5% plus 0.005 atoms a nm² in the last 30, unless they swing. A swing's mean can depend on the time steps. The metal and each calculated compound of the film's two elements can grow, with no barrier to nucleation or to mixing, though a bare metal atom reaches a compound only through its pure solid, and one atomic layer of the earlier film can react in each cycle, or in the whole of a reactant's run by itself. Many windows rest on that depth. Bare foreign adatoms that are under 1e-20 a site name no solid, unless the face also holds islands of them, or bare carbon chains. A gas whose solids weren't calculated is assumed to have another halide's vapour pressure: RuCl3 takes RuI3's. In rev-vdW-DF2 at 300 °C, 37 pairs of one metal's like chlorides, bromides and iodides, of which at least one was under 100 Pa, differed by a mean 0.8 powers of ten (6% of the free energy of vaporisation), and Mo's and Rh's fluorides by up to 4.", "crowding": "A fragment's binding weakens as in DFT's layers of it, or of one with the same two or more atoms other than H, and steeply beyond the densest, which a small cell can make too sharp for a large ligand. Any other, and NH3, is raised by the layer's spreading pressure times its van der Waals footprint, and if it's volatile by at most its binding. Any attraction in DFT's layers is left out, unless single atoms gather into islands. A gas with a calculated vapour pressure counts as volatile above 1e-4 Pa, a sharp switch that can itself start or stop the growth. Only this cycle's own layers lend their curves, so another cycle on this face may crowd the same fragment differently. A molecule that may lie on top of the layer takes almost no room, so one that evaporates slowly can pile up past a layer. A metal complex's saddle is raised as its reactants are, and any other by the mean of its two sides. There are no hydrogen bonds between unlike species, so NH3 and H2O are hindered too much. In 5678 of our rev-vdW-DF2 calculations of a fragment or a saddle in a layer of another, made after this rule was chosen, the mean rise was 0.52 eV, and 0.80 eV by this rule, whose mean error was 0.50 eV (77% of the rises' mean size). 40% of those layers were of O, CO, Cl or F, and 75% on pure metals. A full layer can jam, since a step's products need their whole size in it, which can give a false lack of growth. Growth can be very sensitive to those sizes: making one residue 7% smaller cut one cycle's a hundredfold, and giving fragments that differ only in H their own sizes, in place of one, moved some onsets by over 200 K, in several functionals alike. The model also assumes that H crowds only H, that bare metal atoms crowd only each other, that a co-reactant's own O, N, halogen, Si, B, Al or Zn species crowd only each other (but for O beside a halide or oxide precursor), and that all the rest crowd each other. In DFT's layers those groups do crowd each other. The assumption stands in for a real layer's defects and for reactions on top of it, so the groups' amounts can add up to more than a real face holds. One further run has a single group."}, "checks_against_measurements": ["This model missed our pass mark against published processes (70% of each outcome right, and temperatures within 50 K, better than guessing their median and 75% in order). So did an earlier version, whose cases guided its changes. It ran at its own doses, on flat faces, and is fitted to no case, but wasn't built blind to any. Growth counted, self-limited or not, at any temperature that the paper tried, unless one foreign solid stayed favoured. The figures are rev-vdW-DF2's. Its new cases are too few for a pass. Of 6 processes that grew the metal, it grew it in 3, but all of those are just old cases with one more dose. In 6 that grew an oxide or a nitride, it grew no metal, but nothing else either. For 7 precursors, its temperatures of decomposition were a mean 219 K from the published ones (42% of the absolute temperature; +162 K with its sign), or 120 K (23%; +40 K) if their carbon can become graphite, against 85 K for guessing their median. Many of the published ones are only upper bounds, and one is disputed. On the old cases, which are no test of the changes, it grew the metal in 19 of the 24 that did (RPBE in 4, and rev-vdW-DF2 in 2 if every adsorbate crowds every other), and wrongly in 3 of the 11 that didn't. It was off by 78 K (16%; +58 K) in 18 lowest reported temperatures of growth, against 47 K for guessing, and by 267 K (50%; +255 K) in 8 of decomposition, or 126 K (24%; +37 K) with graphite, against 86 K. Temperatures outside 50 to 650 °C count as those ends, and without graphite 9 of the 15 precursors didn't decompose below 650 °C. Most of the processes that grew the metal burn the ligands of Ru, Rh or Ir, and none confirms the model's growth from a chloride, or of a silicide or an aluminide.", "Against the tabulated enthalpies of 26 whole reactions of 12 precursors (halides, carbonyls and RuO₄), for each molecule of precursor, the mean absolute error was 1.57 eV (47% of the mean size) in rev-vdW-DF2, 1.59 (47%) in r²SCAN+rVV10, 1.94 (57%) in optB88-vdW and 1.76 (52%) in RPBE. Every one was too far uphill in every method, so the methods' spread doesn't show this error. VASP repeated three of them in all but RPBE, and was a further 0.05 to 0.36 eV uphill (2% to 13% of the error). In rev-vdW-DF2, 93 differences between them of over 0.3 eV (5.1 on average) were 15% off, and 95% had the right sign. So rev-vdW-DF2 missed our pass mark (0.5 eV and 15%). For 3 that burn two precursors' ligands, the mean absolute error was 5.53 eV (8.9% of the mean size) in rev-vdW-DF2, 4.46 (7.1%) in r²SCAN+rVV10, 5.67 (9.1%) in optB88-vdW and 4.88 (7.8%) in RPBE. So rev-vdW-DF2 missed our pass mark (the same).", "Against 15 barriers of small molecules on Ru, Rh, Ir and NiAl, derived from measurements (three are those of functionals that match molecular beams, one of them RPBE), the mean absolute error was 0.41 eV (46% of the mean size) in rev-vdW-DF2, 0.50 (55%) in r²SCAN+rVV10, 0.35 (39%) in optB88-vdW and 0.16 (18%) in RPBE. On average rev-vdW-DF2 put the 7 from the gas 0.56 eV (77%) too low, the 5 splittings on the surface 0.29 eV (31%) too low and the 3 recombinations 0.28 eV (22%) too high. In rev-vdW-DF2, 29 differences between them of over 0.2 eV (0.87 on average) were 58% off, and 86% had the right sign. So rev-vdW-DF2 missed our pass mark (0.2 eV and 25%, with differences under 50% off and 85% right in sign). RPBE met it. Trends between faces are barely tested. No measured case had a halogen, a precursor or a large ligand, or was on Mo or a silicide.", "Against 9 binding energies of H, O and small molecules on Ru, Rh and Ir, derived from measurements, the mean absolute error was 0.33 eV (29% of the mean size) in rev-vdW-DF2, 0.49 (43%) in r²SCAN+rVV10, 0.33 (29%) in optB88-vdW and 0.29 (25%) in RPBE. In rev-vdW-DF2, all of them were too strong. RPBE's error is mostly that of NH₃ and two alkanes, which it binds too weakly or not at all. In rev-vdW-DF2, 7 differences between them of over 0.2 eV (0.61 on average) were 25% off, and 100% had the right sign. So rev-vdW-DF2 missed our pass mark (0.2 eV and 25%, with differences under 50% off and 85% right in sign). Trends between faces are barely tested. No measured case had a halogen, a precursor or a large ligand, or was on Mo or a compound."], "this_network": {"fragments": 66, "steps": {"with a saddle": 96, "with no saddle on their lowest proposed path": 3, "with an estimated top": 4, "dropped, since a fragment of theirs falls apart by itself": 1}, "layers": 15}, "how_steps_are_given": "Each functional's list is the reaction energy and the barrier (electronic, in eV), and log10 of the rate constant per second at 200, 300 and 400 °C. All are for the bare face, and count from reactants that lie apart, so crowding changes them. A rate is the constant times each reactant's coverage, and a landing's is for one site at its dose's pressure. The bonds and the prefactor are rev-vdW-DF2's, and the prefactor goes with the electronic barrier at 300 °C. The lists of fastest steps rank only scissions, chosen transfers and desorption, and not additions or most other reverse steps, which may be faster.", "cycle": {"simulation": "rev-vdW-DF2's at 600 °C", "outcome": "self-limited growth, off the film's composition, with solid Al2O3 favoured", "its last cycle's balance for each Ru atom, to two figures, without traces but with side reactions, which an endless supply of gas can make huge": "2.3 RuO4(g) + 5.4 H2(g) → 0.047 RuAl(s) + 0.95 Ru(s) + 1.3 RuO3(g) + 5.4 H2O(g)", "doubt": "For its gases to leave at 600 °C, the model's crowding has to weaken their binding: RuO3's by at least 3.1 eV. On a real face they may stay, or react in another way.", "route": "One closed route along that cycle's net flows, for one unit of Ru. Others run beside it, so its net reaction needn't be the balance. On balance this route takes up no Al(CH3)2Cl.", "net": {"reaction": "RuO4(g) + 4 H2(g) → Ru(s) + 4 H2O(g)", "electronic energy, and free energy at 200, 300 and 400 °C with each gas at 1 bar, in eV": {"rev-vdW-DF2": [-6.41, -5.45, -5.4, -5.34], "r²SCAN+rVV10": [-7.19, -6.22, -6.18, -6.12], "optB88-vdW": [-6.09, -5.13, -5.08, -5.02], "RPBE": [-5.98, -5.02, -4.97, -4.91]}, "agreement": "The functionals agree on the sign at 300 °C, where they differ by up to 1.21 eV, or 22% of its mean size.", "by_other_methods": {"about": "Enthalpy at 298 K, partly from measurement. The gases and the solid's free atoms are in each method, in Gaussians, with rev-vdW-DF2's vibrations. The atoms condense by their elements' measured enthalpies of sublimation (CRC Handbook, 2000), and a compound forms from its elements in rev-vdW-DF2. It has no spin–orbit coupling, whose lowering of a heavy atom would put deposition further downhill. No rate or simulation uses it. Against the tabulated enthalpies of 12 reductions of gaseous halides and oxides by H₂, the mean absolute error was 0.46 eV (20% of the mean size) in ωB97M-V, 0.55 (23%) in ωB97M(2) and 0.35 (15%) in CCSD(T). So ωB97M-V missed our pass mark (0.5 eV and 15%). On the 26 reactions by which the slabs' methods were checked, the mean absolute error was 0.72 eV (21% of the mean size) in ωB97M-V, 0.85 (25%) in ωB97M(2) and 0.32 (9.4%) in CCSD(T). On the 3 that burn ligands, the mean absolute error was 1.68 eV (2.7% of the mean size) in ωB97M-V, 1.68 (2.7%) in ωB97M(2) and 0.32 (2.1%) in CCSD(T) (on the 1 that gave a value). No scored case had Rh or Ir.", "enthalpy_at_25_°C_eV": {"CCSD(T)": -7.99, "ωB97M-V": -9.75, "ωB97M(2)": -7.31}}}, "doses": [{"dose": "RuO4", "sum": "RuO4(g) → Ru(s) + 4 O*", "steps": [{"step": "RuO4(g) → RuO4*", "rev-vdW-DF2": [-7.87, 0.0, 3.8, 3.8, 3.7], "r²SCAN+rVV10": [-8.28, 0.0, 3.8, 3.8, 3.7], "optB88-vdW": [-8.34, 0.0, 3.8, 3.8, 3.7], "RPBE": [-6.24, 0.0, 3.8, 3.8, 3.7]}, {"step": "RuO4* → RuO3* + O*", "rev-vdW-DF2": [-0.16, 0.74, 5.5, 6.9, 7.9], "r²SCAN+rVV10": [-0.05, 0.77, 5.3, 6.7, 7.7], "optB88-vdW": [-0.08, 0.76, 5.3, 6.7, 7.7], "RPBE": [-0.36, 0.73, 5.7, 7.0, 8.0], "bonds_at_the_saddle": "Ru–O 3.14 Å", "log10_prefactor": 13.4}, {"step": "RuO3* → RuO2* + O*", "rev-vdW-DF2": [-0.87, 0.32, 9.9, 10.4, 10.9], "r²SCAN+rVV10": [-1.06, 0.31, 9.9, 10.5, 10.9], "optB88-vdW": [-0.94, 0.31, 10.0, 10.6, 11.0], "RPBE": [-1.14, 0.32, 9.9, 10.5, 10.9], "bonds_at_the_saddle": "Ru–O 2.69 Å", "log10_prefactor": 13.3}, {"step": "RuO2* → RuO* + O*", "note": "Its top isn't a converged saddle, but is held where a learned potential's was.", "rev-vdW-DF2": [0.04, 0.55, 6.6, 7.6, 8.3], "r²SCAN+rVV10": [0.44, 0.9, 2.8, 4.4, 5.6], "optB88-vdW": [-0.05, 0.47, 7.4, 8.3, 8.9], "RPBE": [0.15, 0.71, 4.8, 6.2, 7.1], "log10_prefactor": 12.4}, {"step": "RuO* → Ru(s) + O*, as at a kink, with no saddle by assumption", "reaction_energy_eV": {"rev-vdW-DF2": -1.97, "r²SCAN+rVV10": -2.04, "optB88-vdW": -1.88, "RPBE": -1.68}}]}, {"dose": "H2", "sum": "4 H2(g) + 4 O* → 4 H2O(g)", "steps": [{"step": "H2(g) → H2*", "times": "4", "rev-vdW-DF2": [-0.05, 0.0, 5.8, 5.7, 5.7], "r²SCAN+rVV10": [-0.04, 0.0, 5.8, 5.7, 5.7], "optB88-vdW": [-0.06, 0.0, 5.8, 5.7, 5.7], "RPBE": [0.01, 0.01, 5.8, 5.7, 5.7]}, {"step": "H2* + O* → OH* + H*", "times": "4", "rev-vdW-DF2": [-0.41, 0.22, 7.2, 7.5, 7.7], "r²SCAN+rVV10": [-0.45, 0.17, 7.7, 7.9, 8.1], "optB88-vdW": [-0.36, 0.28, 6.5, 7.0, 7.3], "RPBE": [-0.41, 0.35, 5.8, 6.4, 6.8], "bonds_at_the_saddle": "H–H 0.90 Å, H–O 1.47 Å", "log10_prefactor": 9.5}, {"step": "OH* + H* → H2O*", "times": "4", "rev-vdW-DF2": [0.96, 1.34, -0.8, 1.7, 3.4], "r²SCAN+rVV10": [0.75, 1.18, 0.9, 3.1, 4.6], "optB88-vdW": [1.12, 1.5, -2.6, 0.2, 2.1], "RPBE": [0.93, 1.39, -1.4, 1.2, 3.0], "bonds_at_the_saddle": "O–H 1.27 Å", "log10_prefactor": 13.4}, {"step": "H2O* → H2O(g)", "times": "4", "rev-vdW-DF2": [0.6, 0.6, 9.6, 10.5, 11.1], "r²SCAN+rVV10": [0.69, 0.69, 8.6, 9.7, 10.4], "optB88-vdW": [0.6, 0.6, 9.6, 10.5, 11.1], "RPBE": [0.29, 0.29, 12.9, 13.1, 13.1], "log10_prefactor": 15.8}]}]}, "competing_reactions": {"fastest_steps_of_each_reactant_and_ligand": {"RuO4*": [{"step": "RuO4* → RuO3* + O*", "values": "as above"}, {"step": "RuO4* → RuO4(g)", "rev-vdW-DF2": [7.87, 7.87, -65.1, -50.6, -40.4], "r²SCAN+rVV10": [8.28, 8.28, -69.4, -54.2, -43.5], "optB88-vdW": [8.34, 8.34, -70.1, -54.7, -43.9], "RPBE": [6.24, 6.24, -47.7, -36.2, -28.2], "log10_prefactor": 18.7}], "Al(CH3)2Cl*": [{"step": "Al(CH3)2Cl* → Al(CH3)2* + Cl*", "rev-vdW-DF2": [0.54, 0.54, 7.4, 8.4, 9.1], "r²SCAN+rVV10": [0.68, 0.68, 6.0, 7.2, 8.1], "optB88-vdW": [0.52, 0.52, 7.7, 8.7, 9.3], "RPBE": [0.38, 0.46, 8.2, 9.1, 9.7], "bonds_at_the_saddle": "Al–Cl 3.73 Å", "log10_prefactor": 13.2}, {"step": "Al(CH3)2Cl* → Al(CH3)Cl* + CH3*", "rev-vdW-DF2": [0.43, 0.88, 3.9, 5.6, 6.7], "r²SCAN+rVV10": [0.64, 1.2, 0.5, 2.7, 4.3], "optB88-vdW": [0.36, 0.81, 4.7, 6.2, 7.2], "RPBE": [0.23, 0.79, 4.9, 6.4, 7.4], "bonds_at_the_saddle": "Al–C 3.41 Å", "log10_prefactor": 13.3}, {"step": "Al(CH3)2Cl* → Al(CH3)2Cl(g)", "rev-vdW-DF2": [1.77, 1.77, 0.4, 3.6, 5.7], "r²SCAN+rVV10": [1.95, 1.95, -1.5, 2.0, 4.4], "optB88-vdW": [1.79, 1.79, 0.3, 3.4, 5.6], "RPBE": [0.88, 0.88, 9.9, 11.4, 12.4], "log10_prefactor": 19.2}], "H2*": [{"step": "H2* → H2(g)", "rev-vdW-DF2": [0.05, 0.05, 11.7, 11.7, 11.6], "r²SCAN+rVV10": [0.04, 0.04, 11.8, 11.7, 11.6], "optB88-vdW": [0.06, 0.06, 11.6, 11.6, 11.5], "RPBE": [-0.01, 0.0, 12.3, 12.1, 12.0], "log10_prefactor": 12.1}, {"step": "H2* + O* → OH* + H*", "values": "as above"}, {"step": "H2* → 2 H*", "rev-vdW-DF2": [-0.34, 0.86, 1.5, 2.9, 3.9], "r²SCAN+rVV10": [-0.15, 0.84, 1.6, 3.0, 4.0], "optB88-vdW": [-0.44, 0.91, 0.9, 2.4, 3.4], "RPBE": [-0.33, 0.98, 0.2, 1.8, 3.0], "bonds_at_the_saddle": "H–H 1.11 Å", "log10_prefactor": 10.4}], "CH3*": [{"step": "CH3* → CH2* + H*", "rev-vdW-DF2": [0.78, 1.94, -7.1, -3.8, -1.4], "r²SCAN+rVV10": [1.02, 2.0, -7.7, -4.3, -1.8], "optB88-vdW": [0.7, 2.04, -8.2, -4.7, -2.2], "RPBE": [0.83, 2.09, -8.7, -5.1, -2.5], "bonds_at_the_saddle": "C–H 1.45 Å", "log10_prefactor": 13.3}, {"step": "CH3* → CH3(g)", "rev-vdW-DF2": [2.35, 2.35, -8.4, -4.3, -1.4], "r²SCAN+rVV10": [2.12, 2.12, -5.9, -2.2, 0.3], "optB88-vdW": [2.38, 2.38, -8.7, -4.5, -1.6], "RPBE": [2.03, 2.03, -5.0, -1.5, 1.0], "log10_prefactor": 16.4}]}, "the_precursor_alone": {"about": "One dose and purge of the precursor on the clean face at 400 °C, in rev-vdW-DF2's simulation.", "gases_given_off_less_taken_up_per_nm2": {"RuO4(g)": -5.8, "RuO3(g)": 0.018}, "left_on_each_nm2": {"O*": 23, "AlO*": 0.58}, "one_of_its_routes": "RuO4(g) → Ru(s) + 4 O*", "steps": [{"step": "RuO4(g) → RuO4*", "values": "as above"}, {"step": "RuO4* → RuO3* + O*", "values": "as above"}, {"step": "RuO3* → RuO2* + O*", "values": "as above"}, {"step": "RuO2* → RuO* + O*", "values": "as above"}, {"step": "RuO* → Ru(s) + O*, as at a kink, with no saddle by assumption", "values": "as above"}]}, "by_thermodynamics": {"about": "Each reactant's most favourable overall reaction by itself or with the film, whatever its rate, among the calculated solids and this network's gases, by rev-vdW-DF2's free energy at 300 °C.", "RuO4": {"reaction": "8/3 RuAl(s) + RuO4(g) → 4/3 Al2O3(s) + 11/3 Ru(s)", "electronic energy, and free energy at 200, 300 and 400 °C with each gas at 1 bar, in eV": {"rev-vdW-DF2": [-14.75, -13.43, -13.17, -12.92], "r²SCAN+rVV10": [-15.98, -14.67, -14.41, -14.16], "optB88-vdW": [-15.32, -14.0, -13.75, -13.49], "RPBE": [-11.59, -10.28, -10.02, -9.76]}, "agreement": "The functionals agree on the sign at 300 °C, where they differ by up to 4.39 eV, or 34% of its mean size."}, "Al(CH3)2Cl": {"reaction": "4/3 RuAl(s) + Al(CH3)2Cl(g) → 2/3 Ru2Al3(s) + 1/3 AlCl3(s) + 1/2 C(s) + 3/2 CH4(g)", "electronic energy, and free energy at 200, 300 and 400 °C with each gas at 1 bar, in eV": {"rev-vdW-DF2": [-1.63, -1.45, -1.41, -1.38], "r²SCAN+rVV10": [-1.81, -1.62, -1.59, -1.55], "optB88-vdW": [-1.58, -1.39, -1.36, -1.32], "RPBE": [-1.16, -0.98, -0.95, -0.91]}, "agreement": "The functionals agree on the sign at 300 °C, where they differ by up to 0.64 eV, or 48% of its mean size."}, "H2": "none"}, "decomposition_in_the_gas": {"method": "Single points in Gaussian bases in our DFT code, on PBE0-D3(BJ) structures, for the single steps that a search with the learned potential OrbMol-v2 found likeliest. Saddles have transition-state theory's rates, and bonds that break without one a ceiling, from rejoining at every collision. The rates are for 10 Pa of the vapour in 100 Pa of N2, and are forward ones alone, so less is lost where the products rejoin. Surfaces, chains and routes of several steps aren't counted, and can be far faster. Against 5 measured rates of silanes' and aluminium alkyls' eliminations at high pressure, the rates were off by a mean factor of 18.1 in ωB97M-V, 19.8 in PBE0-D3(BJ) and 86.0 in r²SCAN-D4. As free-energy barriers, in ωB97M-V, 8 differences between them of over 0.2 eV (0.68 on average) were 29% off, and 100% had the right sign. So ωB97M-V missed our pass mark (tenfold, with differences under 50% off and 85% right in sign). No transition metal's rate was checked, nor the slowing at low pressure. These rates aren't in the simulation.", "RuO4": {"fastest_at_400_°C": "RuO4 → RuO3 + O", "doubts": ["Some of these results are doubtful; see the notes after them."], "log10 of a ceiling on the calculated channels' forward rate per second at 200, 300 and 400 °C": {"ωB97M-V": [-20.2, -14.3, -10.3], "PBE0-D3(BJ)": [-25.2, -18.4, -13.7], "r²SCAN-D4": [-33.4, -25.1, -19.3], "ωB97M(2)": [-27.5, -20.3, -15.3], "CCSD(T)": [-25.0, -18.2, -13.6]}, "notes_on_the_results": {"doubts": ["The total lacks RuO4 → RuO2 + O2, which has no rate but may be faster."]}}, "Al(CH3)2Cl": {"fastest_at_400_°C": "Al(CH3)2Cl → Al(CH3)Cl + CH3", "doubts": ["Some of these results are doubtful; see the notes after them."], "log10 of a ceiling on the calculated channels' forward rate per second at 200, 300 and 400 °C": {"ωB97M-V": [-21.8, -14.8, -9.9], "PBE0-D3(BJ)": [-19.4, -12.7, -8.2], "r²SCAN-D4": [-18.0, -11.5, -7.2], "ωB97M(2)": [-21.3, -14.4, -9.6], "CCSD(T)": [-20.6, -13.8, -9.1]}, "notes_on_the_results": {"doubts": ["The splitting of Al2(CH3)4Cl2 isn't counted as decomposition. In ωB97M-V, 0.942% of the formula units in 10 Pa are single Al(CH3)2Cl at 100 °C, and 100% at 400 °C. The total lacks their reactions with each other, and the oligomers' own channels."]}}, "H2": {"fastest_at_400_°C": "H2 → 2 H", "log10 of a ceiling on the calculated channels' forward rate per second at 200, 300 and 400 °C": {"ωB97M-V": [-39.8, -31.6, -25.8], "PBE0-D3(BJ)": [-38.0, -30.1, -24.5], "r²SCAN-D4": [-39.4, -31.3, -25.6], "ωB97M(2)": [-39.8, -31.6, -25.8], "CCSD(T)": [-40.2, -31.9, -26.1]}}}}, "simulated_growth": {"about": "Simulated every 25 °C. Growth is the metal's atoms a nm² in the last cycle, and counts from 0.15. It's unlimited, as in chemical vapour deposition, if it's over 30 or if a dose of the precursor by itself still deposits over a quarter as much after 200 to 1,900 s of it, on the shared steps, which lack any traps or routes that this cycle's add. That deposit may then still be changing, by tenfold or more. What one reactant deposits otherwise is named at about that share, and etching is a net loss of the metal. Such rates assume an endless supply of gas. Self-limited growth needn't be saturated, since the cycle may clear the residues that stop a reactant by itself. A window is where growth is self-limited, the metal's share of the deposit is within 9 at.% of the film's, the precursor doesn't go on depositing with its residues, and no foreign solid is named. One is named only if it's favoured at the end of every dose (in unlimited growth, of the precursor's), among the elements and the incomplete set of compounds, nearly all binary, that were calculated. The face also has to hold over one atom a nm² of each of its foreign elements, even if only in whole ligands, so a solid may be favoured within a window too. Of several, the one that gains most for each of its atoms is named, though another may be more stable. Where the cycles swing, and no solid passes that test in all of them, one that passes it in over half of them is named. All four functionals put every checked deposition from a halide, a carbonyl or RuO4 too far uphill, by about half of its enthalpy's mean size, so a lack of growth, or etching, may be false even where they agree.", "doubt": "RuO3 leaves as fast as its vapour pressure in the model allows at 425 to 475 °C in rev-vdW-DF2. That rate is an upper bound, and the pressure can be several powers of ten off, so any etching, onset or end of growth there is unsure. Near or below the simulated amounts of O*, DFT's layers rebuild the face or react, so their saturation is unsure, and a real face may go on reacting.", "rev-vdW-DF2": {"outcomes": {"50 to 450 °C": "no growth of RuAl, with solid Al2O3 favoured", "475 to 525 °C": "no growth of RuAl, with solid Al2O3 favoured; the co-reactant by itself, from the clean face, goes on depositing its own metal", "550 to 575 °C": "no growth of RuAl, with solid Al2O3 favoured", "600 to 625 °C": "self-limited growth, off the film's composition, with solid Al2O3 favoured", "650 °C": "self-limited growth, off the film's composition"}, "°C": [100, 150, 200, 250, 300, 350, 400], "Ru in a cycle": [0, 0, 0, 0, 0, 0.0052, 0.0087], "Al in a cycle": [0, 0, 0, 0, -0.014, -0.0099, 0], "Ru from the precursor alone": [0, 0, 0, 0, 0, 0.013, 0], "still_changing_in_the_last_cycle": "325 to 350 and 600 to 625 °C", "at_400_°C_where_the_cycles_give_no_growth": {"left_on_each_nm2": {"O*": 23, "AlO*": 4.7}, "most_limiting_step": "OH* + H* → H2O*, in the dose and purge of H2. Its barrier on the bare face is 1.34 eV. Made ten times faster both ways, it raises the growth a few cycles later from 0.0087 to 0.057, the most of 5 tried that pile up no residue. Over the last 20 of 200 more cycles the mean growth is 0.064 with that haste, and 0.0087 without."}}, "r²SCAN+rVV10": {"outcomes": {"50 to 250 °C": "no growth of RuAl, with solid Al2O3 favoured", "275 to 525 °C": "no growth of RuAl, with solid Al2O3 favoured; the co-reactant by itself, from the clean face, goes on depositing its own metal", "550 to 575 °C": "growth, off the film's composition, with solid Al2O3 favoured; the co-reactant by itself, from the clean face, goes on depositing its own metal", "600 °C": "growth, off the film's composition; the co-reactant by itself, from the clean face, goes on depositing its own metal", "625 to 650 °C": "growth, off the film's composition, with solid Al2O3 favoured; the co-reactant by itself, from the clean face, goes on depositing its own metal"}, "°C": [100, 150, 200, 250, 300, 350, 400], "Ru in a cycle": [0, 0, 0, 0, 0, 0.0058, 0.016], "Al in a cycle": [0, 0, 0, 0, 0, 0, 0], "Ru from the precursor alone": [0.013, 0, 0.019, 0, 0, 0, 0], "atoms from Al(CH3)2Cl alone, in one dose after a long exposure of the clean face": [0, 0, 0.0052, 0.052, 1.2, 14, 97], "where_the_layer_swings_from_cycle_to_cycle_so_that_the_last_ones'_mean_is_given": "550 °C", "at_400_°C_where_the_cycles_give_no_growth": {"left_on_each_nm2": {"O*": 23}, "most_limiting_step": "OH* + H* → H2O*, in the dose and purge of H2. Its barrier on the bare face is 1.18 eV. Made ten times faster both ways, it raises the growth a few cycles later from 0.016 to 0.038, the most of 6 tried that pile up no residue. Over the last 20 of 200 more cycles the mean growth is 0.038 with that haste, and 0.016 without."}}, "optB88-vdW": {"outcomes": {"50 to 650 °C": "no growth of RuAl, with solid Al2O3 favoured"}, "°C": [100, 150, 200, 250, 300, 350, 400], "Ru in a cycle": [0.011, 0, 0, 0, 0, 0, 0], "Al in a cycle": [0, 0, 0, 0, -0.018, 0, 0], "Ru from the precursor alone": [0, 0.013, 0, 0, 0, 0.016, 0], "still_changing_in_the_last_cycle": "325 °C", "at_400_°C_where_the_cycles_give_no_growth": {"left_on_each_nm2": {"O*": 23, "AlO*": 5.5}, "most_limiting_step": "OH* + H* → H2O*, in the dose and purge of H2. Its barrier on the bare face is 1.50 eV. Made ten times faster both ways, it raises the growth a few cycles later from 3.5e-05 to 0.0033, the most of 12 tried that pile up no residue. Over the last 20 of 200 more cycles the mean growth is 0.0034 with that haste, and 3.7e-05 without."}}, "RPBE": {"outcomes": {"50 to 250 °C": "no growth of RuAl, with solid Al2O3 favoured", "275 to 525 °C": "no growth of RuAl, with solid Al2O3 favoured; the co-reactant by itself, from the clean face, goes on depositing its own metal", "550 °C": "no growth of RuAl, with solid Al2O3 favoured", "575 to 650 °C": "self-limited growth, off the film's composition"}, "°C": [100, 150, 200, 250, 300, 350, 400], "Ru in a cycle": [0, 0, 0, 0, 0, 0, 0], "Al in a cycle": [0, 0, 0, 0, -0.028, -0.012, 0], "Ru from the precursor alone": [0, 0, 0, 0, 0, 0, 0], "atoms from Al(CH3)2Cl alone, in one dose after a long exposure of the clean face": [0, 0, 0.015, 0.14, 2.3, 22, 96], "still_changing_in_the_last_cycle": "325 to 350 °C", "where_the_film_loses_almost_only_Al,_which_can't_last": "275 to 300 °C", "at_400_°C_where_the_cycles_give_no_growth": {"left_on_each_nm2": {"O*": 23, "AlO*": 4.4}}}, "rev-vdW-DF2, if every adsorbate crowds every other": {"50 to 325 °C": "no growth of RuAl, with solid Al2O3 favoured", "350 to 550 °C": "no growth of RuAl, with solid Al2O3 favoured; the co-reactant by itself, from the clean face, goes on depositing its own metal", "575 to 650 °C": "no growth of RuAl, with solid Al2O3 favoured"}, "rev-vdW-DF2, if a metal atom can join or leave the film with one halogen, as at a kink": {"50 to 450 °C": "no growth of RuAl, with solid Al2O3 favoured", "475 to 525 °C": "no growth of RuAl, with solid Al2O3 favoured; the co-reactant by itself, from the clean face, goes on depositing its own metal", "550 to 575 °C": "no growth of RuAl, with solid Al2O3 favoured", "600 to 625 °C": "self-limited growth, off the film's composition, with solid Al2O3 favoured", "650 °C": "self-limited growth, off the film's composition"}}, "one_simulated_cycle": {"about": "Cycle 100 of rev-vdW-DF2's simulation at 600 °C, on each nm². Only the largest amounts are given.", "doses": [{"dose": "RuO4", "gases_given_off_less_taken_up": {"RuO4(g)": -0.7, "RuO3(g)": 0.4}, "left_after_its_purge": {"O*": 23, "AlO*": 1.7}, "change_in_solids": {"Ru(s)": 1.6, "RuAl(s)": -1.2}}, {"dose": "Al(CH3)2Cl", "gases_given_off_less_taken_up": {}, "left_after_its_purge": {"O*": 23, "AlO*": 1.7}, "change_in_solids": {}}, {"dose": "H2", "gases_given_off_less_taken_up": {"H2(g)": -1.6, "H2O(g)": 1.6}, "left_after_its_purge": {"O*": 23, "AlO*": 0.42}, "change_in_solids": {"Ru(s)": -1.3, "RuAl(s)": 1.3}}]}, "simulated_window_up_to_400_°C": {"rev-vdW-DF2": "none", "r²SCAN+rVV10": "none", "optB88-vdW": "none", "RPBE": "none", "agreement": "No functional has one.", "rev-vdW-DF2, if every adsorbate crowds every other": "none", "rev-vdW-DF2, if a metal atom can join or leave the film with one halogen, as at a kink": "none"}}